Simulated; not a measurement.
{"formula": "Zn2PN3", "space_group": "Cmc2_1", "property": "relaxed structure and ground state", "method": {"name": "LAK", "program": "VASP 6.6.1", "in_general": "The crystal is relaxed with density functional theory in VASP, a plane-wave PAW code, using LAK, a meta-GGA functional, with spin. DFT starts from a learned potential's guess (PET-MAD or PET-OMat) where that lies near the starting structure, and from the starting structure too where the guess goes far. A few collinear magnetic orders are tried wherever a moment survives, and the relaxation keeps the starting symmetry unless such an order lowers it. All this is at 0 K, for perfectly ordered crystals, without zero-point energy, spin–orbit coupling, a Hubbard U or long-range dispersion forces. VASP gives the energies, forces and stresses, and our own optimiser moves the atoms and the cell, with the stress corrected for the finite cutoff."}, "structure": {"cell": {"a": 9.43, "b": 5.511, "c": 4.965}, "sites": [["Zn", "8b", 0.1649, 0.1586, 0], ["P", "4a", 0, 0.3411, 0.4869], ["N", "4a", 0, 0.3829, 0.8328], ["N", "8b", 0.1432, 0.1976, 0.4063]], "relaxed_in": "LAK", "starting_structure": "a calculated one from the Materials Project", "before_relaxation": {"space_group": "Cmc2_1", "cell": {"a": 9.332, "b": 5.45, "c": 4.93}, "sites": [["Zn", "8b", 0.1648, 0.1592, 0], ["P", "4a", 0, 0.3404, 0.4871], ["N", "4a", 0, 0.3821, 0.8326], ["N", "8b", 0.1441, 0.1962, 0.4048]]}}, "values": {"volume_Å3_per_atom": 10.75, "density_g_per_cm3": 5.24, "formation_energy_eV_per_atom": -0.543, "band_gap_eV": 3.24, "least_direct_gap_eV": 4.01, "magnetic_order": "none"}, "notes_on_the_results": {"notes": ["Relaxed Zn₂PN₃: space group Cmc2_1, 12 atoms in the primitive cell, 10.75 Å³ per atom, 5.24 g/cm³", "Neighbours: Zn has 4 N (2 at 2.03, 1 at 2.04 and 1 at 2.15 Å) [ZnN₄ tetrahedron, angles 104 to 115°]. P has 4 N (2 at 1.62, 1 at 1.70 and 1 at 1.73 Å). N1 has 2 P at 1.70 and 1.73 Å (124° apart) and 2 Zn at 2.15 Å. N2 has 1 P at 1.62 Å and 3 Zn (2 at 2.03 and 1 at 2.04 Å). The shortest Zn–Zn distance is 3.04 Å.", "Formation energy: −0.543 eV per atom, from hcp Zn (space group P6_3/mmc), black P (space group Cmce; measured enthalpies usually start from red P or else from white P, which lies higher) and N₂ molecules.", "Magnetism: no moments survive from a start with parallel spins.", "Band gap (LAK): 3.24 eV, indirect, from a point near k = (1, 0.32, 0) to Γ. The least direct gap is 4.01 eV, at Γ. Here k is in the reciprocal axes of the conventional cell."]}, "run_times": {"this_calculation": ["VASP, LAK single point, 2 runs (12 atoms): 2.4 min (48 k-points, spin-polarised, light settings) and 3.1 min (160 k-points) on 4 vCPUs (AMD EPYC).", "The learned potential PET-OMat, finite-difference Hessian to precondition DFT's relaxation (12 atoms): 9 s on 4 vCPUs (Intel Xeon).", "VASP, LAK relaxation (12 atoms, 48 k-points, 5 steps): 7.5 min on 4 vCPUs (AMD EPYC).", "VASP, LAK single point with band energies (12 atoms, 72 k-points, bands at 137 k-points): 11 min on 4 vCPUs (AMD EPYC).", "Together these used 95 vCPU-minutes."]}}